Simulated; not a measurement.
{"formula": "Sr4SiP4", "space_group": "P4_2/nmc", "property": "phonon spectrum", "method": {"name": "harmonic phonons by finite displacements in r²SCAN+rVV10", "program": "The DFT code for the forces and phonopy 4.13 for the interpolation, with our own scripts for the force constants and sums", "known_error": "In our tests of r²SCAN on insulators without moments, the highest optical frequency at Γ, without any longitudinal shift, was typically 1.3% from the measured one (91 crystals) and the entropy at 298 K 1.2% (62), with nine in ten within about 6 and 4%, but one soft polar mode was 30% too low."}, "notes": ["The force constants are from frozen waves at 6 distinct wavevectors, on a superlattice that is at least 12 Å across.", "The LO–TO splitting is from Born charges and ε∞ found by perturbation theory with r²SCAN.", "The optical frequencies at Γ are without the shift of the longitudinal modes.", "The sums over the modes are given whether or not the crystal survives to each temperature, and leave out anharmonicity and thermal expansion.", "An instability between the calculated wavevectors could be missed, as could a weak one to a uniform strain.", "The Debye temperature is that of a Debye spectrum with the same mean frequency, and can lie far from the usual one, which rests on the sound waves.", "The dispersion's lines are in the reciprocal axes of the conventional cell, and run from Γ up to the wave that doubles the primitive cell. A point with * is interpolated, which is least sure for the lowest branches, and can make a real mode imaginary. At ζ = 0 the longitudinal modes have their shift for that direction."], "caution": "The crystal's structure or ground state is in some doubt; see the notes after the results.", "values": {"has_imaginary_modes": false, "highest_frequency_cm-1": 445, "optical_frequencies_at_gamma_cm-1": [67, 87, 87, 88, 88, 88, 92, 94, 96, 96, 100, 105, 107, 107, 114, 126, 126, 126, 128, 145, 157, 160, 170, 170, 171, 171, 175, 183, 184, 184, 190, 190, 194, 211, 213, 221, 228, 243, 243, 246, 250, 250, 267, 344, 351, 404, 404, 406, 406, 413, 424], "highest_longitudinal_frequency_at_gamma_cm-1": 445, "frequencies_at_zone_boundary_cm-1": {"X": [53, 53, 64, 64, 80, 80, 91, 91, 94, 94, 94, 94, 97, 97, 101, 101, 114, 114, 119, 119, 122, 122, 146, 146, 169, 169, 173, 173, 179, 179, 179, 179, 188, 188, 211, 211, 219, 219, 222, 222, 246, 246, 248, 248, 257, 257, 347, 347, 404, 404, 407, 407, 431, 431], "M": [56, 56, 58, 58, 73, 73, 78, 78, 102, 102, 103, 103, 106, 106, 109, 109, 114, 114, 121, 121, 123, 123, 139, 139, 174, 174, 175, 175, 175, 175, 183, 183, 192, 192, 201, 201, 214, 214, 228, 228, 242, 242, 249, 249, 255, 255, 348, 348, 398, 398, 404, 404, 435, 435], "Z": [65, 65, 69, 69, 81, 81, 83, 83, 89, 89, 94, 94, 104, 104, 112, 112, 117, 117, 122, 122, 128, 128, 156, 156, 166, 166, 174, 174, 175, 175, 187, 187, 188, 188, 190, 190, 221, 221, 222, 222, 251, 251, 254, 254, 261, 261, 350, 350, 398, 398, 408, 408, 428, 428], "R": [74, 74, 77, 77, 82, 82, 84, 84, 89, 89, 99, 99, 105, 105, 114, 114, 115, 115, 119, 119, 128, 128, 145, 145, 168, 168, 174, 174, 181, 181, 189, 189, 189, 189, 198, 198, 206, 206, 220, 220, 251, 251, 252, 252, 264, 264, 350, 350, 403, 403, 414, 414, 420, 420], "A": [81, 81, 82, 82, 87, 87, 87, 87, 93, 93, 93, 93, 100, 100, 106, 106, 123, 123, 123, 123, 125, 125, 144, 144, 173, 173, 173, 173, 185, 185, 187, 187, 194, 194, 194, 194, 203, 203, 222, 222, 252, 252, 252, 252, 260, 260, 350, 350, 410, 410, 413, 413, 413, 413]}, "dispersion_cm-1": {"(ζ, 0, 0)": {"ζ = 0": [0, 0, 0, 67, 87, 87, 88, 88, 88, 91, 94, 96, 99, 100, 105, 107, 107, 114, 125, 125, 126, 128, 145, 157, 160, 170, 170, 171, 172, 175, 183, 184, 190, 190, 194, 211, 213, 221, 228, 228, 243, 245, 246, 250, 250, 267, 344, 351, 404, 406, 406, 413, 424, 436], "ζ = 1/4*": [28, 34, 49, 72, 76, 83, 85, 89, 90, 93, 95, 96, 97, 104, 104, 105, 111, 116, 117, 123, 125, 128, 146, 148, 165, 171, 171, 171, 173, 176, 182, 184, 188, 191, 199, 213, 215, 219, 225, 226, 244, 245, 249, 250, 250, 264, 345, 350, 404, 406, 407, 411, 425, 435], "ζ = 1/2": [53, 53, 64, 64, 80, 80, 91, 91, 94, 94, 94, 94, 97, 97, 101, 101, 114, 114, 119, 119, 122, 122, 146, 146, 169, 169, 173, 173, 179, 179, 179, 179, 188, 188, 211, 211, 219, 219, 222, 222, 246, 246, 248, 248, 257, 257, 347, 347, 404, 404, 407, 407, 431, 431]}, "(ζ, ζ, 0)": {"ζ = 0": [0, 0, 0, 67, 87, 87, 88, 88, 88, 91, 94, 96, 99, 100, 105, 107, 107, 114, 125, 125, 126, 128, 145, 157, 160, 170, 170, 171, 172, 175, 183, 184, 190, 190, 194, 211, 213, 221, 228, 228, 243, 245, 246, 250, 250, 267, 344, 351, 404, 406, 406, 413, 424, 436], "ζ = 1/4*": [36, 37, 69, 74, 76, 80, 80, 85, 85, 96, 96, 98, 100, 101, 107, 108, 113, 116, 117, 118, 126, 128, 143, 146, 169, 171, 172, 173, 174, 177, 180, 187, 191, 194, 196, 211, 216, 216, 221, 230, 244, 246, 246, 249, 250, 261, 346, 349, 401, 403, 407, 409, 428, 435], "ζ = 1/2": [56, 56, 58, 58, 73, 73, 78, 78, 102, 102, 103, 103, 106, 106, 109, 109, 114, 114, 121, 121, 123, 123, 139, 139, 174, 174, 175, 175, 175, 175, 183, 183, 192, 192, 201, 201, 214, 214, 228, 228, 242, 242, 249, 249, 255, 255, 348, 348, 398, 398, 404, 404, 435, 435]}, "(0, 0, ζ)": {"ζ = 0": [0, 0, 0, 67, 87, 87, 88, 88, 88, 91, 94, 96, 96, 100, 105, 107, 107, 114, 125, 125, 127, 128, 145, 157, 160, 170, 170, 171, 171, 183, 184, 184, 190, 190, 194, 211, 213, 221, 228, 242, 243, 243, 245, 250, 250, 269, 344, 351, 404, 404, 406, 406, 413, 445], "ζ = 1/4*": [37, 37, 65, 72, 82, 82, 86, 86, 87, 92, 93, 93, 97, 101, 109, 109, 109, 111, 127, 127, 130, 131, 144, 163, 165, 167, 167, 173, 173, 183, 185, 185, 187, 190, 190, 204, 215, 216, 227, 236, 247, 247, 252, 252, 252, 267, 347, 351, 400, 400, 408, 408, 418, 440], "ζ = 1/2": [65, 65, 69, 69, 81, 81, 83, 83, 89, 89, 94, 94, 104, 104, 112, 112, 117, 117, 122, 122, 128, 128, 156, 156, 166, 166, 174, 174, 175, 175, 187, 187, 188, 188, 190, 190, 221, 221, 222, 222, 251, 251, 254, 254, 261, 261, 350, 350, 398, 398, 408, 408, 428, 428]}}, "density_of_states": {"bin_width_cm-1": 25, "percent_of_modes": [0, 1, 5, 16, 16, 6, 8, 13, 8, 5, 7, 0, 0, 3, 0, 0, 9, 2]}, "mean_frequency_cm-1": 188, "mean_frequency_by_element_cm-1": {"Sr": 113, "Si": 335, "P": 227}, "debye_temperature_of_the_mean_frequency_K": 361, "widest_gap_cm-1": 75, "branch_groups": [{"branches": 22, "range_cm-1": [0, 131], "kinetic_energy_percent": {"Sr": 88}}, {"branches": 24, "range_cm-1": [139, 269], "kinetic_energy_percent": {"P": 75, "Sr": 19}}, {"branches": 2, "range_cm-1": [344, 351], "kinetic_energy_percent": {"P": 98}}, {"branches": 6, "range_cm-1": [398, 445], "kinetic_energy_percent": {"Si": 65, "P": 33}}], "zero_point_energy_meV_per_atom": 35.0, "vibrational_free_energy_meV_per_atom": {"50 K": 35, "100 K": 31, "200 K": 13, "298 K": -16, "600 K": -145, "1000 K": -375}, "vibrational_entropy_J_per_K_mol_atoms": {"50 K": 3.2, "100 K": 10.7, "200 K": 23.3, "298 K": 32.1, "600 K": 48.8, "1000 K": 61.4}, "isochoric_heat_capacity_J_per_K_mol_atoms": {"50 K": 6.9, "100 K": 14.8, "200 K": 21.0, "298 K": 22.9, "600 K": 24.4, "1000 K": 24.7}, "isochoric_specific_heat_at_298_K_J_per_g_K": 0.411, "mean_on_site_force_constant_N_per_m": {"Sr": 75, "Si": 207, "P": 106}, "rms_displacement_along_one_axis_at_298_K_Å": {"Sr": 0.098, "Si": 0.083, "P": 0.094}, "rms_displacement_along_one_axis_at_0_K_Å": {"Sr": 0.044, "Si": 0.048, "P": 0.053}, "rms_displacement_by_axis_at_298_K_Å": {"Sr": {"c": 0.101, "perpendicular to c": 0.097}, "Si": {"c": 0.08, "perpendicular to c": 0.084}, "P": {"c": 0.098, "perpendicular to c": 0.092}}}, "structure": {"origin_choice": 2, "cell": {"a": 8.661, "c": 6.366}, "sites": [["Sr", "8g", 0.25, 0.0197, 0.5703], ["Si", "2a", 0.75, 0.25, 0.75], ["P", "8g", 0.25, 0.529, 0.0529]], "relaxed_in": "r²SCAN+rVV10", "starting_structure": "a calculated one from the Alexandria database"}, "ground_state": {"method": "r²SCAN+rVV10", "program": "dft", "energy_above_hull_meV_per_atom": 34, "magnetic_order": "none"}, "notes_on_the_results": {"notes": ["The zone's boundary is listed only where a wave doubles the cell. The softest mode there has 74% of its kinetic energy on Sr and 21% on P, and moves the atoms mostly along c.", "The remaining notes are on the crystal's structure and ground state.", "The crystal lies 34 meV per atom above another structure of this formula, one from the Materials Project in space group P-43n.", "At its size, the gap in r²SCAN+rVV10 is typically 20 to 40% too narrow, by our tests, and can be under half the real one."]}, "run_times": {"this_property": ["r²SCAN+rVV10 single point, 40 runs: from 11 s (18 atoms, 128 k-points) to 91 s (36 atoms, 64 k-points) on 16 vCPUs, summing to 32 min.", "r²SCAN DFPT permittivity and Born charges with their ground state (18 atoms, 54 k-points, further k-points of its own for the field's response): 49 s on 16 vCPUs (AMD EPYC).", "phonopy, phonon spectrum and thermal properties from given force constants (18 atoms): 4 s on 4 vCPUs (AMD EPYC).", "phonopy, phonon density of states from given force constants (18 atoms): 3 s on 4 vCPUs (AMD EPYC).", "phonopy, phonon dispersion from given force constants (18 atoms): 2 s on 4 vCPUs (AMD EPYC).", "Together these used 8.8 vCPU-hours."]}}